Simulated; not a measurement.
{"formula": "Ti2Pd2AlSb", "space_group": "I-42d", "property": "point defect", "of": {"defect": "interstitial H"}, "method": {"name": "r²SCAN supercell at one k-point, searched from several starting structures in PBEsol, corrected for its size, and set against HSE06's band edges", "program": "VASP 6.6.1, with our DFT code for the band edges and the permittivity, and pydefect 0.10.1 for the correction", "known_error": "Hydrogen's levels were 0.07 eV from measured ones on average in eight semiconductors; formation energies were 0.5 eV off for Schottky and Frenkel pairs, nearly all in halides, and a like calculation of neutral oxygen vacancies was 0.8 eV off."}, "notes": ["Charges from +1 to −1 were calculated, in a supercell of 60 atoms whose images lie 11.4 Å apart. There, at one mean-value k-point, away from Γ, VASP relaxed ten defect structures with PBEsol, and then, with r²SCAN, the best at each charge that the defect held. A relaxation stops, often at its first step in the second functional, once it is predicted to gain under 4 meV more in the first or 8 meV in the second, and that gain is counted. One that runs out of steps may have up to 50 meV left. The size correction (after Kumagai and Oba) uses a static permittivity of 27 to 28 by axis.", "This method can miss carriers that trap themselves on low-spin Co in its oxides, so it may miss one on Pd here, and a shallow level may in truth be deep.", "H₂ is taken as no richer than at 1000 K and 1 bar, and all else is at 0 K.", "The remaining notes are on the crystal's structure and ground state.", "In an intermetallic compound, boride, carbide or silicide of a transition metal, the gap in r²SCAN can be too wide as well as too narrow."], "caution": "Some of these results are doubtful; see the notes after them.", "structure": {"cell": {"a": 6.075, "c": 12.145}, "sites": [["Ti", "8c", 0, 0, 0.2448], ["Pd", "8d", 0.2383, 0.25, 0.125], ["Al", "4a", 0, 0, 0], ["Sb", "4b", 0, 0, 0.5]], "relaxed_in": "r²SCAN", "starting_structure": "a calculated one from the Open Quantum Materials Database"}, "values": {"host_band_gap_eV": 0.86, "stable_charges": [1, 0, -1], "transition_levels": [{"charges": "+1/0", "above_valence_band_eV": 0.85, "below_conduction_band_eV": 0.02, "kind": "shallow donor"}, {"charges": "0/-1", "above_valence_band_eV": 0.86, "below_conduction_band_eV": 0.01}], "formation_energy_with_fermi_level_at_valence_band_top_eV": {"+1": 0.53, "0": 1.37, "-1": 2.23}, "formation_energy_with_fermi_level_in_mid_gap_eV": 0.96, "growth_for_these_energies": {"favours_the_defect": "most", "chemical_potentials_from_elements_at_0_K_eV": {"H": -0.71}, "in_equilibrium_with": ["H₂ gas at 1000 K and 1 bar"]}}, "ground_state": {"method": "r²SCAN", "program": "our DFT code", "energy_above_hull_meV_per_atom": 59, "magnetic_order": "none"}, "notes_on_the_results": {"notes": ["Aligned by the mean electrostatic potential, HSE06's valence-band top lies 0.18 eV below r²SCAN's, and its conduction-band bottom level with r²SCAN's, whose gap is 0.68 eV with the supercell's settings. These values leave out spin–orbit coupling, which narrows the ground state's gap by 0.03 eV. Unless it is said below, a deep level stays put while those edges move, so its depth changes by that edge's shift.", "The level (+1/0) is shallow: no deeper state of its electron was found by a search that began in PBEsol, and a hydrogen-like model with a calculated band mass of 0.97 free-electron masses binds it by roughly 0.018 eV.", "At a charge of +1, it has 1 Pd at 1.63 Å. At a charge of −1, it has 2 Ti at 2.03 Å, 2 Al at 2.32 Å and 1 Pd at 2.41 Å.", "The level (0/−1) lies so near the conduction-band bottom that the charge −1 may not be stable. Only its likeliest places were calculated, so a lower one may have been missed. Only the nearest neighbours are listed, so longer bonds may be left out."]}, "run_times": {"this_property": ["Our DFT code, r²SCAN single point (12 atoms, 75 k-points): 6 s on 4 vCPUs (AMD EPYC).", "Our DFT code, HSE06 single point with band energies (12 atoms, 75 k-points, bands at 2 k-points): 3.9 min on 16 vCPUs (Intel Xeon).", "Our DFT code, r²SCAN single point with band energies (12 atoms, 75 k-points, bands at 4 k-points): 15 s on 4 vCPUs (Intel Xeon).", "Our DFT code, r²SCAN DFPT Γ-point phonons, permittivity and Born charges with their ground state (12 atoms, 200 k-points, further k-points of its own for the field's response): 2.5 min on 16 vCPUs (Intel Xeon).", "pydefect, finite-size charge corrections, 10 runs: 2 s each on 4 vCPUs (AMD EPYC), summing to 20 s.", "Its runs, timed or not, include those on the perfect crystal, and any on an element, but not those behind its hull of competing phases."]}}